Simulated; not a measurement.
{"formula": "AgCuIn2S4", "space_group": "I-42m", "property": "relaxed structure and formation energy", "method": {"name": "r²SCAN", "program": "dft", "known_error": "On compounds other than oxides and halides in our tests, it missed measured formation enthalpies by 0.06 eV per atom and volumes by 1.6% on average. Its competing phases and elements may have used any of our builds. Put on one zero, their energies agreed within 0.13 meV per atom in nine of ten, but about one magnetic run in fifty ended in another state."}, "notes": ["A learned potential took the relaxation's first steps, and DFT finished it. No distortion of lower symmetry was looked for, except any that an order of spins or orbitals brings, so the crystal may be unstable against one.", "The hull is built from a list of measured and predicted phases of these elements, in the same method. Most of those were relaxed by a learned potential and then loosely by DFT, which in a few left the potential's cell as it was.", "In our tests the cohesive energies of 22 transition metals missed by 0.4 eV per atom on average, and a compound carries its elements' errors in proportion.", "The formation energy is relative to fcc Ag, fcc Cu, tetragonal In and orthorhombic S₈.", "r²SCAN puts Cu's and Ag's filled d levels too high, so such a compound's gap is typically 0.6 to 1.1 eV too narrow, and can close."], "caution": "Some of these results are doubtful; see the notes after them.", "values": {"formation_energy_eV_per_atom": -0.602, "energy_above_hull_meV_per_atom": 6, "cohesive_energy_eV_per_atom": 3.52, "band_gap_eV": 0.31, "gap_is_direct": true, "least_direct_gap_eV": 0.31, "density_g_per_cm3": 4.82, "volume_Å3_per_atom": 22.79, "magnetic_order": "none", "dimensions_of_bonding": 3, "is_polar": false, "nearest_neighbours_Å": {"Cu–S": 2.3, "In–S": 2.49, "Ag–S": 2.55}, "neighbours": {"Ag": "4 S at 2.55 Å [AgS₄ tetrahedron, angles 106 to 116°]", "Cu": "4 S at 2.30 Å [CuS₄ tetrahedron]", "In": "4 S at 2.49 Å [InS₄ tetrahedron]", "S": "1 Cu at 2.30 Å, 2 In at 2.49 Å and 1 Ag at 2.55 Å"}, "lowest_mixture_of_other_formulas": [{"formula": "AgInS2", "space_group": "I-42d", "share_of_atoms": 0.5, "formation_energy_eV_per_atom": -0.576, "structure_is_from": "the Materials Project"}, {"formula": "CuInS2", "space_group": "I-42d", "share_of_atoms": 0.5, "formation_energy_eV_per_atom": -0.64, "structure_is_from": "the Materials Project"}], "energy_above_that_mixture_meV_per_atom": 6}, "structure": {"cell": {"a": 5.681, "c": 11.296}, "sites": [["Ag", "2a", 0, 0, 0], ["Cu", "2b", 0, 0, 0.5], ["In", "4d", 0, 0.5, 0.25], ["S", "8i", 0.2316, 0.2316, 0.3803]], "relaxed_in": "r²SCAN", "before_relaxation": {"source": "a calculated one from the Alexandria database", "space_group": "I-42m", "cell": {"a": 5.735, "c": 11.408}, "sites": [["Ag", "2a", 0, 0, 0], ["Cu", "2b", 0, 0, 0.5], ["In", "4d", 0, 0.5, 0.25], ["S", "8i", 0.2317, 0.2317, 0.381]]}}, "notes_on_the_results": {"notes": ["With a gap as narrow as this crystal's, r²SCAN can put the wrong valley lowest, as it does in Ge.", "Through its 4 S, Ag shares corners with 4 Cu and 8 In. Through its 4 S, Cu shares corners with 4 Ag and 8 In. Through its 4 S, In shares corners with 4 Ag, 4 Cu and 4 In (In–S–In 107°).", "Another structure of this formula, one from the Materials Project in space group I-4, is level with the crystal, and has nearly the same volume.", "No moments survive from a start with parallel spins.", "The band gap is direct, at Γ."]}, "run_times": {"relaxation_and_ground_state": ["The learned potential PET-MAD, first guess at the structure, which DFT may not use (8 atoms): 9 s on 4 vCPUs (Intel Xeon).", "r²SCAN single point, 5 runs (8 atoms): from 7 s (75 k-points, light settings) to 11 s (256 k-points) on 4 vCPUs (AMD EPYC), summing to 43 s.", "r²SCAN relaxation (8 atoms, 5×5×5 k-mesh, 3 steps): 11 s on 4 vCPUs (AMD EPYC).", "r²SCAN single point with band energies, 2 runs (8 atoms, 147 k-points): 11 s (bands at 3 k-points) and 17 s (bands at 70 k-points) on 4 vCPUs (AMD EPYC).", "Together these used 6.1 vCPU-minutes."]}}